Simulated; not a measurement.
{"formula": "K2CO3", "space_group": "C2/c", "property": "point defect", "of": {"defect": "Sr on K's site", "site": ["K", "4a", 0, 0, 0]}, "method": {"name": "HSE06 supercell at one k-point, with the atoms held where r²SCAN left them after a search in PBEsol, and corrected for its size", "program": "VASP 6.6.1, with our DFT code for the band gap and the permittivities, and pydefect 0.10.1 for the correction"}, "notes": ["Charges from +1 to −1 were calculated, in a supercell of 60 atoms whose images lie 9.5 Å apart. There, at one mean-value k-point, away from Γ, VASP relaxed twelve defect structures with PBEsol, and then, with r²SCAN, the best at each charge that the defect held. A relaxation stops, often at its first step in the second functional, once it is predicted to gain under 4 meV more in the first or 8 meV in the second, and that gain is counted. One that runs out of steps may have up to 50 meV left. The size correction (after Kumagai and Oba) uses a static permittivity of 5.9 to 7.9 by axis. Of two sites it is on the one that is lowest at a charge of +1, by 0.11 eV in PBEsol. Its other charges were started only there, and on another site its levels may differ.", "Only the nearest neighbours are listed, so longer bonds may be left out.", "The remaining notes are on the crystal's structure and ground state.", "The gap in r²SCAN is typically 20 to 30% too narrow, by our tests."], "caution": "Some of these results are doubtful; see the notes after them.", "structure": {"cell": {"a": 5.592, "b": 10.033, "c": 6.752, "beta": 100.83}, "sites": [["K", "4a", 0, 0, 0], ["K", "4e", 0, 0.3344, 0.25], ["C", "4e", 0, 0.6681, 0.25], ["O", "4e", 0, 0.7969, 0.25], ["O", "8f", 0.1719, 0.3959, 0.6872]], "relaxed_in": "r²SCAN", "starting_structure": "a calculated one from the Materials Project"}, "values": {"host_band_gap_eV": 5.79, "stable_charges": [1, 0], "further_charges_may_be_stable": true, "transition_levels": [{"charges": "+1/0", "above_valence_band_eV": null, "below_conduction_band_eV": null}]}, "ground_state": {"method": "r²SCAN", "program": "our DFT code", "energy_above_hull_meV_per_atom": 0, "magnetic_order": "none"}, "notes_on_the_results": {"notes": ["VASP then ran HSE06 on two of the defect's structures and on the perfect cell, with the atoms held. Those are the states that were stable in r²SCAN or might become so, and the hybrid hasn't tested any other charge. The valence-band top is the perfect cell's highest level, moved by r²SCAN's step from its k-point to the true top, and the gap of 5.8 eV is HSE06's by our DFT code.", "As the Fermi level rises through the gap, the defect's charge goes from +1 to 0. (+1/0) isn't settled: at a charge of 0, the study in r²SCAN, with self-interaction taken out, traps its electron, and the hybrid binds it less than that study does, and by under 0.6 eV if at all, on a structure from that study. It isn't known whether the defect can turn negative.", "Counting from the valence-band top, the study from r²SCAN's energies, in the same gap, has (+1/0) at 4.03 eV. That study's energy at a charge of 0 isn't plain r²SCAN's, whose self-interaction tends to spread a carrier. The trapped electron's energy is taken from its orbital, as calculated in the same structure without that carrier. Not all of that study's levels are settled.", "At a charge of +1, it has 6 O at 2.46 to 2.49 Å, where K had 6 O at 2.63 to 2.73 Å.", "With self-interaction taken out, the study in r²SCAN traps an electron 1.76 eV from the conduction-band bottom, at a charge of 0. Methods can differ by half an eV or more on such a carrier, even on one structure.", "At a charge of −1 the extra electrons spread widely from each of the search's usual starting structures that settled in PBEsol, whose conduction band lies too low. So four distorted starting structures were relaxed again at a k-point where that band lies 0.77 eV higher. The lowest structure that kept those electrons localised was relaxed in r²SCAN at the usual k-point, and kept them there too.", "These further numbers aren't settled. A state at a charge of 0 isn't counted, since a carrier is bound less than in r²SCAN with its self-interaction taken out. If it is counted, then by HSE06's own states, at +1 and 0, (+1/0) lies 0.30 eV below the conduction-band bottom.", "No starting structure put a second electron into the first one's distortion, so a state with two may lie lower than any here, which would deepen its level or add one.", "HSE06 often makes so wide a gap too narrow, by a few tenths of an eV or, in the widest, by over 2 eV, so levels may lie further from one edge or both than is given, and one just inside the true gap may be missed.", "Another form of this crystal is 2 meV per atom lower, so this one may be unstable to a distortion that this supercell can't hold."], "on_the_method": {"known_error": "Twenty donors' levels were 0.13 eV from measured ones on average, but the eight deeper than 0.1 eV were 0.3 off and the worst 1.2."}}, "run_times": {"this_property": ["Our DFT code, r²SCAN single point (12 atoms, 48 k-points): 5 s on 4 vCPUs (AMD EPYC).", "Our DFT code, HSE06 single point with band energies (12 atoms, 30 k-points, bands at 1 k-point): 27 s on 16 vCPUs (AMD EPYC).", "Our DFT code, r²SCAN single point with band energies (12 atoms, 108 k-points, bands at 4 k-points): 6 s on 4 vCPUs (AMD EPYC).", "Our DFT code, r²SCAN DFPT Γ-point phonons, permittivity and Born charges with their ground state (12 atoms, 48 k-points, further k-points of its own for the field's response): 20 s on 16 vCPUs (AMD EPYC).", "pydefect, finite-size charge corrections, 17 runs: 2 to 3 s each on 4 vCPUs, summing to 41 s.", "Its runs, timed or not, include those on the perfect crystal, and the semilocal search for the defect's structures."]}}